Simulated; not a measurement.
{"formula": "Sc6Ge2Te3Se", "space_group": "C2/m", "property": "optical response and colour of a metal", "method": {"name": "r²SCAN", "program": "dft", "known_error": "In our tests on 21 metals, its reflectance near 633 nm missed the measured one by 4 percentage points in the median, but by 19 to 28 in copper, TiN and AuAl₂, and in an earlier test by 38 in VN."}, "notes": ["The spectrum is that of independent particles, without local fields or spin–orbit coupling. The free electrons' damping isn't calculated, but taken as 0.1 eV. The transitions between bands are smeared by 0.1 eV, and their lifetimes, which would smooth peaks and dips, are left out.", "A reflectance is a flat surface's at normal incidence, and the colour is that of its mirror reflection in daylight. They and ε are means over polarisations. The film is free-standing and has that mean ε, and the sunlight is AM1.5G. The sphere is far smaller than the wavelength, and a value for a range is a mean over photon energy. The dip is the lowest clear local minimum from 390 to 750 nm, and its place is only rough.", "The lowest plasmon is taken as the first energy at which ε₁ rises through zero with an ε₂ under 2, or under 5 if that zero is sharp. The strongest peak of energy loss can lie far higher. Over 8 eV ε₁ often grazes zero, so the plasmon can be many eV wide, and another zero could have counted. Its energy hasn't been tested against measurement."], "values": {"unscreened_plasma_energy_of_free_electrons_eV": 3.28, "least_unscreened_plasma_energy_over_polarisations_eV": 2.61, "polarisation_of_plasmon_and_onset": "in the direction in which the crystal conducts best", "lowest_plasmon_eV": 16.74, "interband_onset_eV": null, "reflectance_percent": {"450 nm": 36, "550 nm": 37, "633 nm": 41, "650 nm": 42}, "permittivity_at_633_nm": {"ε1": 5.4, "ε2": 13}, "dip_in_reflectance": {"wavelength_nm": 490, "reflectance_percent": 34}, "interband_ε2": {"0.5 eV": 6.3, "0.75 eV": 3.5, "1 eV": 5.5, "1.25 eV": 9.8, "1.5 eV": 12, "2 eV": 12, "3 eV": 10, "5 eV": 7.6}, "colour_CIELAB": {"L*": 68, "a*": 4, "b*": 2, "C*": 5}, "sunlight_absorbed_by_an_opaque_piece_percent": 60, "daylight_through_a_10_nm_film_percent": 39, "width_of_hyperbolic_range_eV": 0.06, "absorption_of_a_small_sphere_in_water_um2_per_um3": {"400 to 700 nm": 15, "700 to 1350 nm": 5.9}, "mean_interband_ε2_from_800_to_2500_nm": 7.1}, "structure": {"cell": {"a": 17.662, "b": 4.001, "c": 8.126, "beta": 104.37}, "sites": [["Sc", "4i", 0.164, 0, 0.6085], ["Sc", "4i", 0.1742, 0, 0.0645], ["Sc", "4i", 0.4883, 0, 0.2594], ["Ge", "4i", 0.333, 0, 0.1672], ["Te", "2a", 0, 0, 0], ["Te", "4i", 0.3363, 0, 0.6654], ["Se", "2c", 0, 0, 0.5]], "relaxed_in": "r²SCAN", "starting_structure": "a calculated one from the Alexandria database"}, "ground_state": {"method": "r²SCAN", "program": "dft", "energy_above_hull_meV_per_atom": 8, "magnetic_order": "none"}, "notes_on_the_results": {"notes": ["The free electrons' plasma energy is 3.28 eV (3.7 along b, 3.5 at 46° from a and 2.6 at 32° from c). The plasmon is given for light polarised in the direction in which the crystal conducts best. That polarisation's ε₁ first rises through zero at 0.89 eV, but with an ε₂ of 5.7 that is too damped to count as a plasmon. The lowest zero that is sharp, or has little loss, is the plasmon at 16.74 eV.", "Up to 8 eV, the mean ε₂ of the transitions between bands has local peaks of 14 at 1.8 eV and 11 at 4.1 eV. For light polarised in the direction in which the crystal conducts best, the ε₂ of the transitions between bands is already over 1 at 0.3 eV, the lowest energy that is looked at, so no onset is given. A clear window, in which it stays under 1 just above the plasmon, is looked for only where the plasmon lies under 5 eV.", "At 633 nm, depending on the polarisation, the reflectance runs from 40 to 43%, a contrast of 4 points by the unrounded values.", "Between 0.5 and 5 eV, a small sphere of it in water absorbs with its most prominent peak at 0.84 eV, where its cross-section for each volume is 10 μm² per μm³ and ε is −2.7 + 5.7i for the polarisation that absorbs most. By 5 eV that cross-section has risen further, to 54. The sphere's plasmon needs ε₁ near −3.5 and a small ε₂.", "From 0.72 eV to 0.78 eV the crystal is hyperbolic: ε₁ is negative for one polarisation and positive for another, and in both larger in size than ε₂. The loss matters least at 0.75 eV, where ε is −8.2 + 6.0i along b and 5.9 + 4.3i at 36° from c. Its lower end is set by the positive ε₁, and just beyond it ε is 3.9 + 4.4i at 37° from c. Its upper end is set by the negative ε₁, and just beyond it ε is −5.5 + 5.8i along b."]}, "run_times": {"this_property": ["r²SCAN single point with independent-particle optics (12 atoms, 240 k-points, 120-point k-mesh for the optics, 188 bands, k·p interpolation between the k-points): 66 s on 16 vCPUs (AMD EPYC)."]}}